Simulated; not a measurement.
{"formula": "IrTe2", "space_group": "C2", "property": "plasma frequency and Fermi velocity", "method": {"name": "r²SCAN+rVV10", "program": "The DFT code and BoltzTraP2 26.3.1", "known_error": "In our tests on 28 metals, its plasma frequencies missed the measured ones by 13% in the median and were mostly too high, most of all in the magnets Fe and FeSn, at 1.7 and 2.6 times the measured."}, "notes": ["BoltzTraP2 interpolated the bands from 2009 irreducible k-points. The sums over the Fermi surface are at 300 K, without spin–orbit coupling. The plasma frequency is Drude's, unscreened. All electrons are taken to have one mean free path λ, which isn't calculated. Correlations that make electrons heavier are left out.", "The remaining notes are on the crystal's structure and ground state.", "A real form can lie above another if it is made at high pressure or temperature. DFT can also misrank two forms, as r²SCAN puts rutile above anatase, and hcp Co above bcc."], "structure": {"cell": {"a": 12.864, "b": 3.981, "c": 22.843, "beta": 92.22}, "sites": [["Ir", "2a", 0, 0, 0], ["Ir", "2b", 0, 0.3433, 0.5], ["Ir", "4c", 0.1333, 0.8409, 0.3725], ["Ir", "4c", 0.1359, 0.5109, 0.8687], ["Ir", "4c", 0.2296, 0.8332, 0.7581], ["Te", "4c", 0.0017, 0.3422, 0.6156], ["Te", "4c", 0.0023, 0.0042, 0.1159], ["Te", "4c", 0.0961, 0.3423, 0.7578], ["Te", "4c", 0.1326, 0.84, 0.2574], ["Te", "4c", 0.1335, 0.499, 0.9863], ["Te", "4c", 0.1363, 0.8431, 0.4891], ["Te", "4c", 0.2309, 0.5021, 0.1313], ["Te", "4c", 0.2322, 0.8415, 0.6398]], "relaxed_in": "r²SCAN+rVV10", "starting_structure": "a measured one from the Crystallography Open Database"}, "values": {"plasma_frequency_eV": 2.97, "rms_fermi_velocity_1e5_m_per_s": 5.77, "resistivity_times_mean_free_path_1e-16_ohm_m2": 34.0, "lowest_plasma_frequency_eV": 1.25, "highest_plasma_frequency_eV": 4.1, "resistivity_times_mean_free_path_along_best_axis_1e-16_ohm_m2": 18.4, "resistivity_times_mean_free_path_along_worst_axis_1e-16_ohm_m2": 183}, "measured": ["Measured on IrTe2 (P-3m1): plasma energy 4.84 eV (roughly, in the basal plane, at 300 K, by optical reflectance, on a single crystal)."], "ground_state": {"method": "r²SCAN+rVV10", "program": "dft", "energy_above_hull_meV_per_atom": 32, "magnetic_order": "none"}, "notes_on_the_results": {"notes": ["The plasma frequency is 4.10 eV along b, 2.86 at 6° from a and 1.25 at 6° from the normal to the ab plane, with a root mean square of 2.97. On their own k-mesh, these sums have 0.25 states per eV and atom at the Fermi level.", "The resistivity times λ is 18.4 × 10⁻¹⁶ Ω m² along b, 35.5 at 6° from a and 183 at 6° from the normal to the ab plane, with a harmonic mean of 34.0.", "The remaining notes are on the crystal's structure and ground state.", "The crystal lies 32 meV per atom above another structure of this formula, one from the Materials Project in space group C2/m."]}, "run_times": {"this_property": ["r²SCAN+rVV10 single point with band energies, 13 runs (24 atoms, 80 k-points): from 90 s (bands at 43 k-points) to 9.5 min (bands at 502 k-points) on 16 vCPUs (Intel Xeon), summing to 81 min.", "BoltzTraP2, band interpolation and Boltzmann transport, 5 runs (24 atoms, 13 bands): from 4 s (114 irreducible k-points) to 19 s (2,009 irreducible k-points) on 4 vCPUs (AMD EPYC), summing to 37 s.", "Together these used 22 vCPU-hours."]}}